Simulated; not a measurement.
{"formula": "CaB4S7", "space_group": "Pmn2_1", "property": "point defect", "of": {"defect": "interstitial S"}, "method": {"name": "r²SCAN supercell at one k-point, searched from several starting structures in PBEsol, corrected for its size, and set against HSE06's band edges", "program": "VASP 6.6.1, with our DFT code for the band edges and the permittivity, and pydefect 0.10.1 for the correction"}, "notes": ["Charges from +2 to −2 were calculated, in a supercell of 96 atoms whose images lie 10.9 Å apart. There, at one mean-value k-point, away from Γ, VASP relaxed 16 defect structures with PBEsol, and then, with r²SCAN, the best at each charge that the defect held. A relaxation stops, often at its first step in the second functional, once it is predicted to gain under 4 meV more in the first or 8 meV in the second, and that gain is counted. One that runs out of steps may have up to 50 meV left. The size correction (after Kumagai and Oba) uses a static permittivity of 11.1 to 17.9 by axis.", "The remaining notes are on the crystal's structure and ground state.", "The gap in r²SCAN is typically 20 to 30% too narrow, by our tests."], "caution": "Some of these results are doubtful; see the notes after them.", "values": {"host_band_gap_eV": 3.77, "stable_charges": [2, 1, 0, -2], "transition_levels": [{"charges": "+2/+1", "above_valence_band_eV": 0.67, "below_conduction_band_eV": 3.1}, {"charges": "+1/0", "above_valence_band_eV": 1.18, "below_conduction_band_eV": 2.6}, {"charges": "0/-2", "above_valence_band_eV": 3.6, "below_conduction_band_eV": 0.17}], "formation_energy_with_fermi_level_at_valence_band_top_eV": {"+2": 1.08, "+1": 1.76, "0": 2.93, "-1": 6.76, "-2": 10.14}, "formation_energy_with_fermi_level_in_mid_gap_eV": 2.93, "growth_for_these_energies": {"favours_the_defect": "most", "chemical_potentials_from_elements_at_0_K_eV": {"S": -0.25}, "in_equilibrium_with": ["the phases into which the crystal would decompose, in its place", "solid B₂S₃ from our own calculations", "solid BS₂"]}, "opposite_growth": {"chemical_potentials_from_elements_at_0_K_eV": {"S": -0.58}, "in_equilibrium_with": ["the phases into which the crystal would decompose, in its place", "solid B₂S₃ from our own calculations", "solid BS from our own calculations"], "adds_to_formation_energy_eV": 0.33}, "unpaired_electrons": {"+2": 0, "+1": 1, "0": 0, "-2": 0}, "capture_of_a_carrier": {"charge_before": 1, "captures": "electron", "zero_phonon_line_eV": 2.6, "relaxation_energy_eV": 0.56, "mean_phonon_energy_meV": 46, "huang_rhys_factor": 12.3, "classical_barrier_to_nonradiative_capture_eV": 1.84, "emission_peak_if_radiative_eV": 2.04, "emission_width_at_300_K_eV": 0.45}}, "structure": {"cell": {"a": 13.165, "b": 5.469, "c": 5.27}, "sites": [["Ca", "2a", 0, 0.1569, 0], ["B", "4b", 0.1228, 0.6694, 0.3721], ["B", "4b", 0.2475, 0.1744, 0.389], ["S", "2a", 0, 0.8238, 0.4878], ["S", "4b", 0.1232, 0.3328, 0.4668], ["S", "4b", 0.1255, 0.7124, 1.0106], ["S", "4b", 0.2402, 0.8385, 0.5111]], "relaxed_in": "r²SCAN", "starting_structure": "a calculated one from the Alexandria database"}, "ground_state": {"method": "r²SCAN", "program": "our DFT code", "energy_above_hull_meV_per_atom": 43, "magnetic_order": "none"}, "notes_on_the_results": {"notes": ["Aligned by the mean electrostatic potential, HSE06's valence-band top lies 0.44 eV below r²SCAN's, and its conduction-band bottom 0.23 eV above r²SCAN's, whose gap is 3.11 eV with the supercell's settings. Unless it is said below, a deep level stays put while those edges move, so its depth changes by that edge's shift.", "The level (0/−2) takes more than one electron at once (negative U), and there the charge −1 lies 0.22 eV higher.", "At a charge of −2, it has 1 Ca at 2.32 Å and 4 S at 2.68 to 2.77 Å, and one Ca atom has moved 1.0 Å away from it. At a charge of 0, it has 1 S at 1.96 Å. At a charge of +1, with one unpaired electron and 73% of the atoms' spin on two S, it has 1 S at 2.00 Å. At a charge of +2, it has 3 S at 2.20 to 2.38 Å.", "These energies put the crystal 43 meV per atom above its competing phases of other formulas, so it is taken as level with them, which narrows the chemical potentials' range or fixes them. From its element at 0 K, whatever else that would form, it costs 0.25 eV less.", "At a charge of +1 the defect can capture an electron from the conduction-band bottom, which frees 2.60 eV. The atoms then move, by 2.2 amu^½ Å in mass-weighted distance, and give 0.56 eV to phonons, so the emission peaks at 2.04 eV. Of that relaxation, 0.15 eV is the correction for the cell's size, mostly for the ions' polarisation beyond it. The motion and its forces are only those within the cell. By the forces that set off that motion, the phonons' mean energy is 46 meV, and so the Huang–Rhys factor is 12. That makes the band 0.38 eV wide at half its height in the cold, and 0.45 eV at 300 K. The two states' parabolas cross 1.8 eV up, which is the classical barrier to capture without light. Any error in HSE06's gap passes into these energies. Stiff modes rule the phonons' mean energy, so the Huang–Rhys factor is a lower bound. In our tests in GaN, this method's emission peaks were 0.15 to 0.9 eV too low.", "That near the conduction-band bottom, and at so high a charge, (0/−2) may not lie in the gap at all, given the error of the correction for the cell's size.", "The level (0/−2) lies inside r²SCAN's own conduction band, and would leave the gap if it moved with that edge to HSE06's. Each charge's spin was chosen at a k-point that splits degenerate levels, and in PBEsol unless another came close there, so a higher one may be the true one. Only its likeliest places were calculated, so a lower one may have been missed. Only the nearest neighbours are listed, so longer bonds may be left out. HSE06 often makes so wide a gap too narrow, by a few tenths of an eV or, in the widest, by over 2 eV, so levels may lie further from one edge or both than is given, and one just inside the true gap may be missed. The edges' error also passes into the formation energies of charged states, and of those with a shallow or localised carrier."], "on_the_method": {"known_error": "This sort of defect wasn't checked systematically, but donors' levels deeper than 0.1 eV were 0.4 eV from measured ones on average, and anion vacancies' 0.6 eV; formation energies were 0.5 eV off for Schottky and Frenkel pairs, nearly all in halides, and a like calculation of neutral oxygen vacancies was 0.8 eV off."}}, "run_times": {"this_property": ["Our DFT code, r²SCAN single point (24 atoms, 36 k-points): 22 s on 4 vCPUs (Intel Xeon).", "Our DFT code, HSE06 single point with band energies (24 atoms, 18 k-points, bands at 6 k-points): 99 s on 16 vCPUs (AMD EPYC).", "Our DFT code, r²SCAN single point with band energies (24 atoms, 64 k-points, bands at 4 k-points): 52 s on 4 vCPUs (Intel Xeon).", "Our DFT code, r²SCAN DFPT Γ-point phonons, permittivity and Born charges with their ground state (24 atoms, 36 k-points, further k-points of its own for the field's response): 71 s on 16 vCPUs (AMD EPYC).", "Our DFT code, r²SCAN DFPT Γ-point phonons with their ground state (24 atoms, 100 k-points): 90 s on 16 vCPUs (AMD EPYC).", "pydefect, finite-size charge corrections, 25 runs: 2 to 11 s each on 4 vCPUs (AMD EPYC), summing to 2.0 min.", "Its runs, timed or not, include those on the perfect crystal, and any on an element, but not those behind its hull of competing phases."]}}